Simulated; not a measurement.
{"formula": "Cs2ZnGe3Te8", "space_group": "P2_12_12_1", "property": "the gap and the moments in a hybrid functional", "method": {"name": "a hybrid functional, starting from the crystal as relaxed in r²SCAN+rVV10", "program": "dft", "settings": {"hybrid": "B3LYP"}, "run_in": "B3LYP", "as_run": ["The DFT code calculated the crystal as relaxed in r²SCAN+rVV10, with no atom moved, in B3LYP, which has 20% exact exchange at every range, with parameters fitted to molecules."], "in_general": "Bands and any moments are made self-consistent in the hybrid from the ground state's magnetic order, with atoms held and without spin–orbit coupling. The less a crystal screens, the more exact exchange it needs. In our tests against 125 nonmagnetic solids' measured gaps, HSE06 was mostly nearer where PBE0 gave under 5 eV, which averaged 0.5 too wide. PBE0 was nearer above. Beyond 6.5 eV both fell short. The DFT code gives the levels and the moments, and our own scripts find the band edges among them.", "caveats": ["Spin–orbit coupling, which is left out, may narrow this gap. In our tests on 257 tellurides, pooled over methods from PBE and r²SCAN to hybrids and G₀W₀, it took 0.2 eV off the gap in the median, and up to 0.6."]}, "notes": ["The DFT code calculated the crystal as relaxed in r²SCAN+rVV10, with no atom moved, in B3LYP, which has 20% exact exchange at every range, with parameters fitted to molecules."], "structure": {"cell": {"a": 8.167, "b": 13.139, "c": 18.851}, "sites": [["Cs", "4a", 0.2468, 0.1125, 0.4496], ["Cs", "4a", 0.2441, 0.8185, 0.3498], ["Zn", "4a", 0.0108, 0.0013, 0.1546], ["Ge", "4a", 0.0025, 0.5132, 0.8475], ["Ge", "4a", 0.2345, 0.5695, 0.5183], ["Ge", "4a", 0.2429, 0.5585, 0.1755], ["Te", "4a", 0.0082, 0.8827, 0.5462], ["Te", "4a", 0.0128, 0.8873, 0.7615], ["Te", "4a", 0.021, 0.1212, 0.2679], ["Te", "4a", 0.0307, 0.1238, 0.0428], ["Te", "4a", 0.238, 0.3732, 0.5445], ["Te", "4a", 0.2403, 0.3745, 0.3427], ["Te", "4a", 0.2454, 0.1335, 0.6527], ["Te", "4a", 0.2489, 0.3625, 0.1494]], "relaxed_in": "r²SCAN+rVV10", "starting_structure": "a measured one from the Crystallography Open Database"}, "values": {"band_gap_by_B3LYP_in_eV": 1.51}, "notes_on_the_results": {"notes": ["Band gap (B3LYP): 1.51 eV, direct, at a point near k = (0, 0.28, 0). The valence bands are as high at Γ, to within 0.01 eV. Spin–orbit coupling, which is left out, may narrow this gap. In our tests on 257 tellurides, pooled over methods from PBE and r²SCAN to hybrids and G₀W₀, it took 0.2 eV off the gap in the median, and up to 0.6. r²SCAN+rVV10's own gap is 0.72 eV, and its least direct gap is 0.74 eV. Here k is in the reciprocal axes of the conventional cell."]}, "run_times": {"this_calculation": ["B3LYP single point (56 atoms, 4 k-points): 2.0 min on 32 vCPUs (AMD EPYC).", "B3LYP single point with band energies (56 atoms, 4 k-points, bands at 3 k-points): 6.8 min on 32 vCPUs (AMD EPYC).", "Together these used 4.7 vCPU-hours."]}}